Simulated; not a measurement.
{"formula": "PtP2", "space_group": "Pa-3", "property": "point defect", "of": {"defect": "Pt vacancy"}, "method": {"name": "r²SCAN supercell at one k-point, searched from several starting structures in PBEsol, corrected for its size, and set against HSE06's band edges", "program": "VASP 6.6.1, with our DFT code for the band edges and the permittivity, and pydefect 0.10.1 for the correction", "known_error": "This sort of defect wasn't checked systematically, but donors' levels deeper than 0.1 eV were 0.4 eV from measured ones on average, and anion vacancies' 0.6 eV; formation energies were 0.5 eV off for Schottky and Frenkel pairs, nearly all in halides, and a like calculation of neutral oxygen vacancies was 0.8 eV off."}, "notes": ["Two or more of the vacancy's holes can bond the anions around it in many ways, and the search began from few of those. In our tests on cations' vacancies a wider one lowered some states by over 1 eV, and changed the stable charges of 25 of 38, mostly by adding a positive one low in the gap. So at the charges that hold that many holes the energy may be too high, and a stable charge or a level may be missing or wrong.", "The remaining notes are on the crystal's structure and ground state.", "The gap in r²SCAN is typically 20 to 30% too narrow, by our tests."], "caution": "Some of these results are doubtful; see the notes after them.", "structure": {"cell": {"a": 5.725}, "sites": [["Pt", "4a", 0, 0, 0], ["P", "8c", 0.39, 0.39, 0.39]], "relaxed_in": "r²SCAN", "starting_structure": "a measured one from the Crystallography Open Database"}, "values": {"host_band_gap_eV": 1.68, "stable_charges": [1, 0, -1, -2, -3, -4], "further_charges_may_be_stable": true, "transition_levels": [{"charges": "+1/0", "above_valence_band_eV": 0.22, "below_conduction_band_eV": 1.46}, {"charges": "0/-1", "above_valence_band_eV": 0.56, "below_conduction_band_eV": 1.12}, {"charges": "-1/-2", "above_valence_band_eV": 0.84, "below_conduction_band_eV": 0.84}, {"charges": "-2/-3", "above_valence_band_eV": 1.09, "below_conduction_band_eV": 0.59}, {"charges": "-3/-4", "above_valence_band_eV": 1.36, "below_conduction_band_eV": 0.32}], "formation_energy_with_fermi_level_at_valence_band_top_eV": {"+3": 4.96, "+2": 4.86, "+1": 4.52, "0": 4.75, "-1": 5.31, "-2": 6.15, "-3": 7.24, "-4": 8.6}, "formation_energy_with_fermi_level_in_mid_gap_eV": 4.47, "growth_for_these_energies": {"favours_the_defect": "most", "chemical_potentials_from_elements_at_0_K_eV": {"Pt": -2.38}, "in_equilibrium_with": ["elemental P"]}, "opposite_growth": {"chemical_potentials_from_elements_at_0_K_eV": {"Pt": -0.18}, "in_equilibrium_with": ["solid Pt₅P₂ from the Materials Project"], "adds_to_formation_energy_eV": 2.2}, "unpaired_electrons": {"+1": null, "0": null, "-1": null, "-2": null, "-3": 1, "-4": 0}, "capture_of_a_carrier": {"charge_before": -2, "captures": "hole", "zero_phonon_line_eV": 0.84, "relaxation_energy_eV": 0.04, "mean_phonon_energy_meV": null, "huang_rhys_factor": null, "classical_barrier_to_nonradiative_capture_eV": null, "emission_peak_if_radiative_eV": 0.81, "emission_width_at_300_K_eV": 0.11}}, "ground_state": {"method": "r²SCAN", "program": "our DFT code", "energy_above_hull_meV_per_atom": 0, "magnetic_order": "none"}, "notes_on_the_results": {"notes": ["Charges from +4 to −4 were calculated, in a supercell of 48 atoms whose images lie 9.9 Å apart. There, at one mean-value k-point, away from Γ, VASP relaxed 30 defect structures with PBEsol, and then, with r²SCAN, the best at each charge that the defect held. A relaxation stops, often at its first step in the second functional, once it is predicted to gain under 4 meV more in the first or 8 meV in the second, and that gain is counted. One that runs out of steps may have up to 50 meV left. The size correction (after Kumagai and Oba) uses a static permittivity of 19.9.", "Aligned by the mean electrostatic potential, HSE06's valence-band top lies 0.25 eV below r²SCAN's, and its conduction-band bottom 0.11 eV above r²SCAN's, whose gap is 1.32 eV with the supercell's settings. These values leave out spin–orbit coupling, which hardly changes the ground state's gap. Unless it is said below, a deep level stays put while those edges move, so its depth changes by that edge's shift.", "At a charge of 0, with two unpaired electrons and 57% of the atoms' spin on four P, its 6 nearest P (at first 2.40 Å away) move about 0.05 Å inwards. At a charge of −1, with one unpaired electron and 61% of the atoms' spin on four P, its 6 nearest P (at first 2.40 Å away) move about 0.05 Å inwards. At a charge of +1, with three unpaired electrons and 57% of the atoms' spin on four P, its 6 nearest P (at first 2.40 Å away) move about 0.05 Å outwards. At a charge of −2, with two unpaired electrons and 58% of the atoms' spin on six P, its 6 nearest P (at first 2.40 Å away) move about 0.05 Å inwards. At a charge of −3, with one unpaired electron and 35% of the atoms' spin on two P, its 6 nearest P (at first 2.40 Å away) move about 0.1 Å inwards.", "At a charge of −2 the defect can capture a hole from the valence-band top, which frees 0.84 eV. The atoms then move, by 0.7 amu^½ Å in mass-weighted distance, and give 0.04 eV to phonons, so the emission peaks at 0.81 eV. They relax too little within the cell for the phonons' energy to be told from noise, but by a classical estimate the band is 0.11 eV wide at half its height at 300 K. As it came, that energy is 36 meV, for a Huang–Rhys factor of 1.1, which is only for information. The two states' parabolas cross 4.2 eV up, which is the classical barrier to capture without light. Any error in HSE06's gap passes into these energies. With so little relaxation the barrier can't be told from noise either. In our tests in GaN, this method's emission peaks were 0.15 to 0.9 eV too low.", "The spin isn't settled, since with one unpaired electron the charge of +1 lies only about 0.01 eV higher than with three; and with no unpaired electrons the charge of 0 lies only about 0.04 eV higher than with two; and with three unpaired electrons the charge of −1 lies only about 0.06 eV higher than with one; and with no unpaired electrons the charge of −2 lies only about 0.03 eV higher than with two.", "These numbers aren't settled, and are only for information. With the Fermi level at the valence-band top, the formation energy came out at 5.37 eV at a charge of +4.", "At a charge of +3 and +2, where it isn't stable, the last carriers may be the band's own, which only so small a cell holds near the defect. The size correction reaches 2.5 eV, so the energy at a charge of −3 and −4 is less sure. The level (+1/0) lies inside r²SCAN's own valence band, and would leave the gap if it moved with that edge to HSE06's. Its structure at a charge of −4 isn't described here, and may differ by bonds that are broken or made. Each charge's spin was chosen at a k-point that splits degenerate levels, and in PBEsol unless another came close there, so a higher one may be the true one.", "The remaining notes are on the crystal's structure and ground state.", "Learned potentials relaxed some other structures of this formula and put them higher, and DFT didn't calculate them, so one may still be lower."]}, "run_times": {"this_property": ["Our DFT code, r²SCAN single point (12 atoms, 54 k-points): 6 s on 4 vCPUs (AMD EPYC).", "Our DFT code, HSE06 single point with band energies (12 atoms, 5×5×5 k-mesh, bands at 4 k-points): 63 s on 16 vCPUs (AMD EPYC).", "Our DFT code, r²SCAN single point with band energies (12 atoms, 5×5×5 k-mesh, bands at 4 k-points): 5 s on 4 vCPUs (AMD EPYC).", "Our DFT code, r²SCAN DFPT Γ-point phonons, permittivity and Born charges with their ground state (12 atoms, 5×5×5 k-mesh, 8×8×8 k-mesh for the density and further k-points of its own for the field's response): 48 s on 16 vCPUs (AMD EPYC).", "pydefect, finite-size charge corrections, 41 runs: 1 to 3 s each on 4 vCPUs, summing to 80 s.", "Its runs, timed or not, include those on the perfect crystal, and any on an element, but not those behind its hull of competing phases."]}}